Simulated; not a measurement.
{"formula": "NaZnVO4", "space_group": "I-4", "property": "Bader charges", "method": {"name": "r²SCAN, with Bader's analysis of the density", "program": "our DFT code", "known_error": "In our tests on over 100 crystals, our DFT code's and VASP's mean charges of an element differed by 0.01 e in the median, and by about 0.3 e at most, in perchlorates, where our DFT code's match a calculation with all the electrons."}, "notes": ["A Bader charge is not an oxidation state: in a salt it's usually smaller, and in an alloy it also counts how the atoms share the space.", "Our own script averages the atoms' charges, and gives any maximum of the density on a bond between two like atoms of a non-metal or metalloid to those atoms.", "The remaining notes are on the crystal's structure and ground state.", "In a chromate or an alkali metal's vanadate, the gap in r²SCAN can be too wide, as four were by 15 to 23% in our tests."], "caution": "The crystal's structure or ground state is in some doubt; see the notes after the results.", "structure": {"cell": {"a": 5.162, "c": 7.99}, "sites": [["Na", "2a", 0, 0, 0], ["Zn", "2b", 0, 0, 0.5], ["V", "2c", 0, 0.5, 0.25], ["O", "8g", 0.1579, 0.278, 0.372]], "relaxed_in": "r²SCAN", "starting_structure": "a calculated one from the Alexandria database"}, "values": {"mean_charges_e": {"Na": 0.9, "Zn": 1.38, "V": 2.25, "O": -1.13}, "mean_basin_volumes_Å3": {"Na": 9.5, "Zn": 11.3, "V": 7.6, "O": 18.6}}, "ground_state": {"method": "r²SCAN", "program": "our DFT code", "energy_above_hull_meV_per_atom": 20, "magnetic_order": "none"}, "notes_on_the_results": {"notes": ["The basins leave out 3% of the cell, where the density is under 0.001 electrons per bohr³.", "The remaining notes are on the crystal's structure and ground state.", "Another structure of this formula, one from the Materials Project in space group P6_3, lies 15 meV per atom below the crystal."]}, "run_times": {"this_property": ["Our DFT code, r²SCAN single point with Bader charges (7 atoms, 7×7×7 k-mesh): 10 s on 4 vCPUs (Intel Xeon)."]}}